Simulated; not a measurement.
{"formula": "Rb2CrU3O12", "space_group": "R-3m", "property": "relaxed structure and formation energy", "method": {"name": "r²SCAN+U (U = 1 eV on Cr and 1 eV on uranium)", "program": "dft", "known_error": "On oxides and halides of Ce and uranium in our tests, it missed measured formation enthalpies by 0.04 eV per atom on average."}, "notes": ["A learned potential took the relaxation's first steps, and DFT finished it. No distortion of lower symmetry was looked for, except any that an order of spins or orbitals brings, so the crystal may be unstable against one.", "The values with spin–orbit coupling rest on a further run, with no atom moved and the spins started along c. All the others leave it out.", "The hull is built from a list of measured and predicted phases of these elements, in the same method. Most of those were relaxed by a learned potential and then loosely by DFT, which in a few left the potential's cell as it was.", "The energies of the metals with a U, and of O₂, F₂ and Cl₂, each have a shift that is fitted to measured formation enthalpies.", "A label such as O1 counts that element's sites, in the structure's order.", "The formation energy is relative to bcc Rb, Cr's fitted energy, uranium's fitted energy and O₂'s fitted energy.", "Our list of phases has no other structure of this formula, so none was compared.", "Uranium has no stable isotope, so this crystal is radioactive.", "The formation energy isn't corrected for spin–orbit coupling.", "r²SCAN+U can choose the wrong magnetic order, or give one to a crystal that really has none."], "caution": "Some of these results are doubtful; see the notes after them.", "structure": {"cell": {"a": 7.835, "c": 17.542}, "sites": [["Rb", "6c", 0, 0, 0.3677], ["Cr", "3a", 0, 0, 0], ["U", "9d", 0.5, 0, 0.5], ["O", "18h", 0.116, 0.884, 0.9395], ["O", "18h", 0.1278, 0.8722, 0.1986]], "relaxed_in": "r²SCAN+U (U = 1 eV on Cr and 1 eV on uranium)", "before_relaxation": {"source": "a calculated one from the Alexandria database", "space_group": "R-3m", "cell": {"a": 7.886, "c": 17.825}, "sites": [["Rb", "6c", 0, 0, 0.3692], ["Cr", "3a", 0, 0, 0], ["U", "9d", 0.5, 0, 0.5], ["O", "18h", 0.1172, 0.8828, 0.939], ["O", "18h", 0.1277, 0.8723, 0.197]]}}, "values": {"formation_energy_eV_per_atom": -2.816, "energy_above_hull_meV_per_atom": 91, "band_gap_eV": 0.65, "gap_is_direct": false, "least_direct_gap_eV": 0.74, "density_g_per_cm3": 6.03, "volume_Å3_per_atom": 17.27, "magnetic_order": "ferromagnetic", "kind_of_order_is_decided_in_this_method": true, "net_moment_μB_per_formula_unit": 2.0, "band_gap_with_spin_orbit_eV": 0.56, "dimensions_of_bonding": 3, "is_polar": false, "nearest_neighbours_Å": {"Cr–O": 1.9, "U–O": 1.98, "Rb–O": 3.3}, "neighbours": {"Rb": "9 O (3 at 3.30, 3 at 3.39 and 3 at 3.44 Å) [9 more O at 4.00 to 4.01 Å]", "Cr": "6 O at 1.90 Å [CrO₆ octahedron]", "U": "6 O (2 at 1.98 and 4 at 2.12 Å) [UO₆ octahedron]", "O1": "1 Cr at 1.90 Å, 1 U at 1.98 Å and 1 Rb at 3.39 Å", "O2": "2 U at 2.12 Å (134° apart) and 2 Rb at 3.30 and 3.44 Å"}, "shortest_distances_of_other_pairs_Å": {"Cr–U": 3.7, "U–U": 3.92}, "lowest_mixture_of_other_formulas": [{"formula": "RbCrUO6", "space_group": "P2_1/c", "share_of_atoms": 0.448, "formation_energy_eV_per_atom": -2.614, "structure_is_from": "the Materials Project"}, {"formula": "Rb2U2O7", "space_group": "Imma", "share_of_atoms": 0.337, "formation_energy_eV_per_atom": -3.013, "structure_is_by_analogy": true}, {"formula": "U13O34", "space_group": "Amm2", "share_of_atoms": 0.18, "formation_energy_eV_per_atom": -3.41, "structure_is_from": "the Materials Project"}, {"formula": "CrUO4", "space_group": "Pbcn", "share_of_atoms": 0.035, "formation_energy_eV_per_atom": -3.049, "structure_is_from": "the Materials Project"}], "energy_above_that_mixture_meV_per_atom": 91}, "notes_on_the_results": {"notes": ["Through its 6 O, Cr shares corners with 6 U. Through its 6 O, U shares corners with 2 Cr and 4 U (U–O–U 134°). That count leaves out Rb.", "The Rb₂U₂O₇ in the mixture lies 8 meV per atom below a measured form, which is in space group P2_1/c (COD 1529012).", "Occupations of the d and f shells' natural orbitals, out of 1 for each spin, with U = 1 eV on Cr and 1 eV on uranium: Cr, majority 0.96 × 2, 0.39 × 2, 0.35 and minority 0.32 × 2, 0.18, 0.14 × 2; U, majority 0.33, 0.26, 0.25, 0.17, 0.14, 0.12, 0.00 and minority 0.34, 0.25, 0.24, 0.15, 0.14, 0.11, 0.00.", "The electrons with a U may settle in several states, and this is the lowest that a search found in this cell.", "The band gap is indirect, from Γ to a point near k = (0.29, 0.29, 0). Both edges of the gap belong to the majority spin. The least direct gap within one spin lies at a point near k = (0.15, 0.15, 0). Here k is in the reciprocal axes of the conventional cell.", "Spin–orbit coupling changes the gap by at most a third, and on average narrows the direct gaps by under a third of the least one, so the bands are taken not to be inverted by it.", "In our tests on oxides of tetravalent or pentavalent Cr, so narrow a gap in r²SCAN with a U was typically a quarter of HSE06's. So it may be several times too narrow, though the only one that we could set against measurement was too wide."]}, "run_times": {"relaxation_and_ground_state": ["The learned potential PET-OMat, first guess at the structure, which DFT may not use (18 atoms): 8 s on 4 vCPUs (Intel Xeon).", "r²SCAN+U single point, 7 runs (18 atoms): from 34 s (3×3×3 k-mesh, spin-polarised, light settings) to 73 s (4×4×4 k-mesh, spin-polarised, light settings) on 4 vCPUs (Intel Xeon), summing to 5.6 min.", "r²SCAN+U single point, 7 runs (spin-polarised): from 38 s (18 atoms, 5×5×5 k-mesh) to 1.9 min (36 atoms, 32 k-points, light settings) on 16 vCPUs (Intel Xeon), summing to 8.3 min.", "r²SCAN+U search for the lowest filling of the orbitals, 2 runs (18 atoms, 2×2×2 k-mesh, spin-polarised, light settings): 22 s to 2.1 min each on 4 vCPUs (Intel Xeon).", "r²SCAN+U relaxation (18 atoms, 4×4×4 k-mesh, spin-polarised, 7 steps): 79 s on 16 vCPUs (Intel Xeon).", "r²SCAN+U single point with band energies, 3 runs (18 atoms, spin-polarised): from 24 s (50 k-points, bands at 18 k-points) to 50 s (196 k-points, bands at 33 k-points) on 16 vCPUs (Intel Xeon), summing to 1.9 min.", "r²SCAN+U+SOC single point with band energies, 2 runs (18 atoms, 50 k-points): 2.5 min (bands at 18 k-points) and 13 min (with a search for the band edges over many further k-points) on 16 vCPUs (Intel Xeon).", "Together these used 7.6 vCPU-hours."]}}